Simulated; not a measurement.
{"formula": "AgBiMnCl6", "space_group": "P-31c", "property": "effective masses", "method": {"name": "r²SCAN+U+rVV10 without spin–orbit coupling or phonons, as the bare bands' conductivity masses, averaged over each edge's carriers at 300 K", "program": "The DFT code and BoltzTraP2 26.3.1"}, "notes": ["A carrier's mass is the harmonic mean over directions.", "The distance to the next band is the least at one k-point, among the states within 0.1 eV of the edge.", "Spin–orbit coupling on its heavy atoms can change the masses markedly.", "The moments are held in their order, which a real crystal may have lost at 300 K. Another order, even of nearly the same energy, can halve or double a heavy mass.", "These masses can depend strongly on the U, and with the same U two codes differed by a quarter in one of our tests. Real carriers in such a crystal may hop as small polarons, which are left out.", "Coordinates of k are in the reciprocal axes of the conventional cell.", "The remaining notes are on the crystal's structure and ground state.", "In our tests on five chlorides and bromides, the gap in r²SCAN with a U was up to 1.5 eV too narrow.", "With spin–orbit coupling a gap in r²SCAN+U+rVV10 is usually too narrow, so it needn't be nearer the real one than the gap without.", "r²SCAN+U+rVV10 can choose the wrong magnetic order, or give one to a crystal that really has none."], "caution": "Some of these results are doubtful; see the notes after them.", "values": {"electron_mass_mₑ": 1.1, "electron_masses_by_direction_mₑ": {"in the ab plane": 0.77, "along c": 6.0}, "electron_density_of_states_mass_mₑ": 1.4, "effective_density_of_conduction_states_at_300_K_per_cm3": 4.3e+19, "conduction_bottom_at": "Γ", "distance_to_the_next_conduction_band_of_its_spin_eV": 0.03, "hole_mass_mₑ": 3.1, "hole_masses_by_direction_mₑ": {"in the ab plane": 4.2, "along c": 2.0}, "hole_density_of_states_mass_mₑ": 4.9, "effective_density_of_valence_states_at_300_K_per_cm3": 2.7e+20, "valence_top_at": "near k = (0.33, 0.33, 0.08)", "distance_to_the_next_valence_band_of_its_spin_eV": 0.0}, "structure": {"cell": {"a": 6.663, "c": 11.822}, "sites": [["Ag", "2b", 0, 0, 0], ["Bi", "2c", "1/3", "2/3", 0.25], ["Mn", "2d", "2/3", "1/3", 0.25], ["Cl", "12i", 0.0208, 0.3558, 0.6259]], "relaxed_in": "r²SCAN+U+rVV10 (U = 1.7 eV on Mn)", "starting_structure": "a calculated one from the Alexandria database"}, "ground_state": {"method": "r²SCAN+U+rVV10", "program": "dft", "energy_above_hull_meV_per_atom": 11, "magnetic_order": "antiferromagnetic"}, "notes_on_the_results": {"on_the_method": {"known_error": "We have no test on magnets or on bands as narrow as its holes', whose masses depend strongly on the functional and the U, and whose real carriers often hop as small polarons."}}, "run_times": {"this_property": ["r²SCAN+U+rVV10 single point with band energies, 6 runs (18 atoms, 144 k-points, spin-polarised): from 30 s (bands at 1 k-point) to 4.0 min (bands at 320 k-points) on 16 vCPUs (Intel Xeon), summing to 13 min.", "BoltzTraP2, band interpolation and Boltzmann transport (18 atoms, 12 bands, 260 irreducible k-points): 3 s on 4 vCPUs (AMD EPYC).", "Together these used 3.4 vCPU-hours."]}}